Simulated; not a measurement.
{"formula": "Sr2CaRuO6", "space_group": "P2_1/c", "property": "magnetic ground state among collinear orders", "method": {"name": "r²SCAN", "program": "dft", "known_error": "On oxides and halides that come out as metals without a U in our tests, it told rightly whether a magnet has a net moment or is an antiferromagnet in 25 of 44, and gave moments to 32 of 38 that have no magnetic order. Its competing phases and elements may have used any of our builds. Put on one zero, their energies agreed within 0.13 meV per atom in nine of ten, but about one magnetic run in fifty ended in another state."}, "notes": ["The moments are spins alone, and a site's is that within a sphere whose radius is about 0.4 of its atom's shortest bond. That holds only a third to three quarters of a 4d or 5d ion's spin.", "A label such as O1 counts that element's sites, in the structure's order.", "The polarisation is averaged over about 0.1 eV.", "Without a U, r²SCAN can turn an insulating oxide or halide with moments into a metal.", "r²SCAN can give a metal moments that are too large, or that the real one lacks, and can choose the wrong order."], "caution": "Some of these results are doubtful; see the notes after them.", "structure": {"cell": {"a": 5.737, "b": 5.834, "c": 9.93, "beta": 124.93}, "sites": [["Sr", "4e", 0.2594, 0.0438, 0.7492], ["Ca", "2a", 0, 0, 0], ["Ru", "2d", 0.5, 0, 0.5], ["O", "4e", 0.1952, 0.0215, 0.2724], ["O", "4e", 0.2721, 0.6906, 0.0402], ["O", "4e", 0.3584, 0.2329, 0.0436]], "relaxed_in": "r²SCAN", "starting_structure": "a calculated one from the Alexandria database"}, "values": {"magnetic_order": "ferromagnetic", "kind_of_order_is_decided_in_this_method": false, "net_moment_μB_per_formula_unit": 2.0, "magnetisation_T": 0.17, "site_moments_μB": {"Ru": 1.09, "O1": 0.07, "O2": 0.08, "O3": 0.05}, "spin_polarisation_at_fermi_level_percent": 100, "whole_band_gap_of_the_insulating_spin_eV": 1.4, "list_of_orders": [{"order": "parallel spins", "energy_meV_per_magnetic_atom": 0}, {"order": "spins opposed in all of the Ru–Ru pairs at 5.74 Å, none at 5.76 Å and none at 5.83 Å", "energy_meV_per_magnetic_atom": 1.3}, {"order": "spins opposed in half of the Ru–Ru pairs at 5.74 Å, half at 5.76 Å and none at 5.83 Å", "energy_meV_per_magnetic_atom": 11.0}, {"order": "spins opposed in all of the Ru–Ru pairs at 5.74 Å, half at 5.76 Å and none at 5.83 Å", "energy_meV_per_magnetic_atom": 12.9}]}, "ground_state": {"method": "r²SCAN", "program": "dft", "energy_above_hull_meV_per_atom": 0}, "notes_on_the_results": {"notes": ["By their coarse meshes of k-points, the list's energies can be several meV off.", "The magnetic order is undecided, since the lowest states are too close to rank with confidence. One of them has opposed spins and no net moment, and the values are for another.", "No state is clearly lower than this one, of those found from ten collinear starts. The list's distances and energies, per Ru, are from rougher runs with fewer k-points, on the structure relaxed from parallel spins. With the two compared states relaxed and with the full k-points, the best other state lies 0.2 meV per Ru lower. That is so slight that parallel spins are shown by convention. The list leaves out further states, from +13.1 up.", "It is a half-metal, with its gap in the minority spin.", "The ground state leaves out spin–orbit coupling, which is strong on Ru, and can change or remove the moments, and with them the order and any gap."]}}